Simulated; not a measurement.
{"formula": "BaSr2Sn6", "space_group": "P6/mmm", "property": "barrier to an atom's migration", "of": {"atom": "Sn", "mechanism": "vacancy", "path": "the easiest"}, "method": {"name": "a search for hops in the learned potential PET-MAD, which gave no path to be calculated in r²SCAN", "program": "UPET 0.3.1 and ASE 3.30", "known_error": "For vacancies in eight pure metals in our tests, plain r²SCAN missed measured barriers by 0.12 eV on average."}, "notes": ["Within one search, any second potential only recalculates the energies, with no atom moved, and its figures aren't given here.", "The values leave out spin–orbit coupling."], "caution": "Some of these results are doubtful; see the notes after them.", "structure": {"cell": {"a": 8.707, "c": 4.682}, "sites": [["Ba", "1a", 0, 0, 0], ["Sr", "2c", "1/3", "2/3", 0], ["Sn", "6k", 0.336, 0, 0.5]], "relaxed_in": "r²SCAN", "starting_structure": "a calculated one from the Alexandria database"}, "values": {"barrier_eV": null}, "ground_state": {"method": "r²SCAN", "program": "dft", "energy_above_hull_meV_per_atom": 127, "magnetic_order": "none"}, "notes_on_the_results": {"notes": ["No barrier is given, since in the learned potential PET-MAD the atoms round the vacancy rearrange too far for it to be followed from site to site, which can be a sign that the crystal itself is unstable. That rests on structures that the potential relaxed and DFT didn't."]}, "run_times": {"this_property": ["The learned potential PET-MAD, relaxations and nudged elastic bands for a vacancy's hops, unfinished (53 atoms): 38 s on 16 vCPUs (AMD EPYC)."]}}